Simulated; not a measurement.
{"formula": "BaMn2(P2O7)2", "space_group": "P-1", "property": "infrared spectrum", "method": {"name": "r²SCAN+U (U = 1.7 eV on Mn), from the harmonic vibrations at Γ and the Born charges, with those charges from Berry phases, and with the electronic permittivity in HSE06", "program": "dft", "known_error": "In our tests of r²SCAN on 200 measured infrared and Raman lines of 41 crystals, half of the frequencies were within 1.6% and nine in ten within 7%, soft ones worst, but no intensity was compared with a measurement; none of those tests was on a magnet."}, "notes": ["In our tests HSE06's electronic permittivity was 5% below the measured one in MnO, and 7 to 25% below PBEsol+U's in four oxides.", "By symmetry, the optical modes are 30Ag, seen in Raman spectra alone; and 30Au, seen in infrared spectra alone.", "Only a few kinds of bond are examined in naming a mode's motion, so it may also stretch others.", "The lines are at their harmonic, transverse frequencies. Stability away from Γ wasn't calculated. Intensities are areas, averaged over directions and for a mole of the formula as it's written. A relative one has the largest as 100, and is null where symmetry forbids the line. Only the main shares of the kinetic energy are given.", "The remaining notes are on the crystal's structure and ground state.", "In our tests on oxides, the gap in r²SCAN with a U missed measured ones by 0.5 eV on average, and was about as often too wide as too narrow.", "r²SCAN+U can choose the wrong magnetic order, or give one to a crystal that really has none."], "values": {"infrared_active_lines": 30, "strongest_line_cm-1": 962, "its_intensity_km_per_mol": 3458, "total_intensity_km_per_mol": 18384, "highest_polar_longitudinal_frequency_cm-1": 1301, "lines": [{"frequency_cm-1": 69, "symmetry": "Au", "relative_intensity": 1, "raman_active": false, "kinetic_energy": "Ba 76%"}, {"frequency_cm-1": 87, "symmetry": "Ag", "relative_intensity": null, "raman_active": true, "kinetic_energy": "O 50%, Mn 28%, P 22%"}, {"frequency_cm-1": 105, "symmetry": "Ag", "relative_intensity": null, "raman_active": true, "kinetic_energy": "O 52%, Mn 25%, P 24%", "motion": "shifts P₂O₇ groups"}, {"frequency_cm-1": 108, "symmetry": "Au", "relative_intensity": 3, "raman_active": false, "kinetic_energy": "Ba 72%, O 17%"}, {"frequency_cm-1": 116, "symmetry": "Au", "relative_intensity": 2, "raman_active": false, "kinetic_energy": "Ba 71%, O 15%"}, {"frequency_cm-1": 151, "symmetry": "Ag", "relative_intensity": null, "raman_active": true, "kinetic_energy": "O 69%, Mn 17%"}, {"frequency_cm-1": 155, "symmetry": "Au", "relative_intensity": 3, "raman_active": false, "kinetic_energy": "O 66%, Mn 19%"}, {"frequency_cm-1": 167, "symmetry": "Ag", "relative_intensity": null, "raman_active": true, "kinetic_energy": "O 73%, P 20%", "motion": "turns P₂O₇ groups"}, {"frequency_cm-1": 174, "symmetry": "Au", "relative_intensity": 0, "raman_active": false, "kinetic_energy": "O 89%"}, {"frequency_cm-1": 178, "symmetry": "Ag", "relative_intensity": null, "raman_active": true, "kinetic_energy": "O 80%"}, {"frequency_cm-1": 183, "symmetry": "Au", "relative_intensity": 2, "raman_active": false, "kinetic_energy": "O 76%", "motion": "turns P₂O₇ groups"}, {"frequency_cm-1": 199, "symmetry": "Ag", "relative_intensity": null, "raman_active": true, "kinetic_energy": "Mn 46%, O 43%"}, {"frequency_cm-1": 206, "symmetry": "Au", "relative_intensity": 1, "raman_active": false, "kinetic_energy": "O 86%", "motion": "bends P₂O₇ groups"}, {"frequency_cm-1": 208, "symmetry": "Ag", "relative_intensity": null, "raman_active": true, "kinetic_energy": "O 65%, Mn 23%"}, {"frequency_cm-1": 213, "symmetry": "Ag", "relative_intensity": null, "raman_active": true, "kinetic_energy": "O 69%, Mn 20%"}, {"frequency_cm-1": 220, "symmetry": "Au", "relative_intensity": 3, "raman_active": false, "kinetic_energy": "O 76%, Mn 19%"}, {"frequency_cm-1": 243, "symmetry": "Au", "relative_intensity": 15, "raman_active": false, "kinetic_energy": "O 46%, Mn 44%"}, {"frequency_cm-1": 247, "symmetry": "Ag", "relative_intensity": null, "raman_active": true, "kinetic_energy": "O 74%, P 19%"}, {"frequency_cm-1": 260, "symmetry": "Ag", "relative_intensity": null, "raman_active": true, "kinetic_energy": "O 75%", "motion": "bends P₂O₇ groups"}, {"frequency_cm-1": 263, "symmetry": "Au", "relative_intensity": 4, "raman_active": false, "kinetic_energy": "O 69%, Mn 21%", "motion": "bends P₂O₇ groups"}, {"frequency_cm-1": 304, "symmetry": "Au", "relative_intensity": 2, "raman_active": false, "kinetic_energy": "O 84%", "motion": "bends P₂O₇ groups"}, {"frequency_cm-1": 321, "symmetry": "Ag", "relative_intensity": null, "raman_active": true, "kinetic_energy": "O 86%", "motion": "bends P₂O₇ groups"}, {"frequency_cm-1": 330, "symmetry": "Ag", "relative_intensity": null, "raman_active": true, "kinetic_energy": "O 77%", "motion": "bends P₂O₇ groups"}, {"frequency_cm-1": 332, "symmetry": "Au", "relative_intensity": 6, "raman_active": false, "kinetic_energy": "O 76%", "motion": "bends P₂O₇ groups"}, {"frequency_cm-1": 345, "symmetry": "Au", "relative_intensity": 1, "raman_active": false, "kinetic_energy": "O 86%", "motion": "bends P₂O₇ groups"}, {"frequency_cm-1": 346, "symmetry": "Ag", "relative_intensity": null, "raman_active": true, "kinetic_energy": "O 83%", "motion": "bends P₂O₇ groups"}, {"frequency_cm-1": 391, "symmetry": "Au", "relative_intensity": 22, "raman_active": false, "kinetic_energy": "O 69%, Mn 24%", "motion": "bends P₂O₇ groups"}, {"frequency_cm-1": 408, "symmetry": "Ag", "relative_intensity": null, "raman_active": true, "kinetic_energy": "O 71%, Mn 20%", "motion": "bends P₂O₇ groups"}, {"frequency_cm-1": 412, "symmetry": "Au", "relative_intensity": 14, "raman_active": false, "kinetic_energy": "O 68%, Mn 24%", "motion": "stretches Mn–O"}, {"frequency_cm-1": 415, "symmetry": "Ag", "relative_intensity": null, "raman_active": true, "kinetic_energy": "O 63%, Mn 27%", "motion": "stretches Mn–O"}, {"frequency_cm-1": 431, "symmetry": "Au", "relative_intensity": 2, "raman_active": false, "kinetic_energy": "O 90%", "motion": "bends P₂O₇ groups"}, {"frequency_cm-1": 443, "symmetry": "Ag", "relative_intensity": null, "raman_active": true, "kinetic_energy": "O 93%", "motion": "bends P₂O₇ groups"}, {"frequency_cm-1": 486, "symmetry": "Au", "relative_intensity": 9, "raman_active": false, "kinetic_energy": "O 64%, P 34%", "motion": "bends P₂O₇ groups"}, {"frequency_cm-1": 509, "symmetry": "Ag", "relative_intensity": null, "raman_active": true, "kinetic_energy": "O 71%, P 25%", "motion": "bends P₂O₇ groups"}, {"frequency_cm-1": 530, "symmetry": "Au", "relative_intensity": 8, "raman_active": false, "kinetic_energy": "O 68%, Mn 17%", "motion": "bends P₂O₇ groups"}, {"frequency_cm-1": 536, "symmetry": "Ag", "relative_intensity": null, "raman_active": true, "kinetic_energy": "O 73%, Mn 16%", "motion": "bends P₂O₇ groups"}, {"frequency_cm-1": 555, "symmetry": "Au", "relative_intensity": 23, "raman_active": false, "kinetic_energy": "O 66%, P 25%", "motion": "bends P₂O₇ groups"}, {"frequency_cm-1": 558, "symmetry": "Ag", "relative_intensity": null, "raman_active": true, "kinetic_energy": "O 75%, P 23%", "motion": "bends P₂O₇ groups"}, {"frequency_cm-1": 561, "symmetry": "Au", "relative_intensity": 11, "raman_active": false, "kinetic_energy": "O 73%, P 25%", "motion": "bends P₂O₇ groups"}, {"frequency_cm-1": 564, "symmetry": "Ag", "relative_intensity": null, "raman_active": true, "kinetic_energy": "O 63%, P 27%", "motion": "bends P₂O₇ groups"}, {"frequency_cm-1": 587, "symmetry": "Au", "relative_intensity": 15, "raman_active": false, "kinetic_energy": "O 72%, P 25%", "motion": "bends P₂O₇ groups"}, {"frequency_cm-1": 595, "symmetry": "Ag", "relative_intensity": null, "raman_active": true, "kinetic_energy": "O 77%, P 21%", "motion": "bends P₂O₇ groups"}, {"frequency_cm-1": 616, "symmetry": "Au", "relative_intensity": 0, "raman_active": false, "kinetic_energy": "O 76%, P 22%", "motion": "bends P₂O₇ groups"}, {"frequency_cm-1": 620, "symmetry": "Ag", "relative_intensity": null, "raman_active": true, "kinetic_energy": "O 74%, P 23%", "motion": "bends P₂O₇ groups"}, {"frequency_cm-1": 764, "symmetry": "Au", "relative_intensity": 11, "raman_active": false, "kinetic_energy": "O 53%, P 47%", "motion": "stretches P–O symmetrically"}, {"frequency_cm-1": 776, "symmetry": "Ag", "relative_intensity": null, "raman_active": true, "kinetic_energy": "O 56%, P 44%", "motion": "stretches P–O symmetrically"}, {"frequency_cm-1": 896, "symmetry": "Ag", "relative_intensity": null, "raman_active": true, "kinetic_energy": "O 78%, P 21%", "motion": "stretches P–O"}, {"frequency_cm-1": 899, "symmetry": "Au", "relative_intensity": 40, "raman_active": false, "kinetic_energy": "O 78%, P 22%", "motion": "stretches P–O"}, {"frequency_cm-1": 962, "symmetry": "Au", "relative_intensity": 100, "raman_active": false, "kinetic_energy": "O 65%, P 35%", "motion": "stretches P–O antisymmetrically"}, {"frequency_cm-1": 967, "symmetry": "Ag", "relative_intensity": null, "raman_active": true, "kinetic_energy": "O 62%, P 38%", "motion": "stretches P–O antisymmetrically"}, {"frequency_cm-1": 986, "symmetry": "Au", "relative_intensity": 51, "raman_active": false, "kinetic_energy": "O 85%, P 15%", "motion": "stretches P–O"}, {"frequency_cm-1": 989, "symmetry": "Ag", "relative_intensity": null, "raman_active": true, "kinetic_energy": "O 86%", "motion": "stretches P–O"}, {"frequency_cm-1": 1014, "symmetry": "Au", "relative_intensity": 62, "raman_active": false, "kinetic_energy": "O 69%, P 31%", "motion": "stretches P–O antisymmetrically"}, {"frequency_cm-1": 1021, "symmetry": "Ag", "relative_intensity": null, "raman_active": true, "kinetic_energy": "O 69%, P 31%", "motion": "stretches P–O antisymmetrically"}, {"frequency_cm-1": 1062, "symmetry": "Au", "relative_intensity": 29, "raman_active": false, "kinetic_energy": "O 75%, P 25%", "motion": "stretches P–O"}, {"frequency_cm-1": 1077, "symmetry": "Ag", "relative_intensity": null, "raman_active": true, "kinetic_energy": "O 75%, P 25%", "motion": "stretches P–O"}, {"frequency_cm-1": 1138, "symmetry": "Ag", "relative_intensity": null, "raman_active": true, "kinetic_energy": "O 59%, P 41%", "motion": "stretches P–O antisymmetrically"}, {"frequency_cm-1": 1146, "symmetry": "Au", "relative_intensity": 60, "raman_active": false, "kinetic_energy": "O 60%, P 40%", "motion": "stretches P–O antisymmetrically"}, {"frequency_cm-1": 1219, "symmetry": "Ag", "relative_intensity": null, "raman_active": true, "kinetic_energy": "O 58%, P 42%", "motion": "stretches P–O antisymmetrically"}, {"frequency_cm-1": 1254, "symmetry": "Au", "relative_intensity": 30, "raman_active": false, "kinetic_energy": "O 60%, P 40%", "motion": "stretches P–O antisymmetrically"}]}, "structure": {"cell": {"a": 6.038, "b": 6.101, "c": 8.196, "alpha": 96.87, "beta": 100.2, "gamma": 105.08}, "sites": [["Ba", "1a", 0, 0, 0], ["Mn", "2i", 0.3798, 0.6918, 0.2324], ["P", "2i", 0.1764, 0.4697, 0.8028], ["P", "2i", 0.4797, 0.2448, 0.3356], ["O", "2i", 0.0726, 0.6872, 0.269], ["O", "2i", 0.2028, 0.647, 0.9546], ["O", "2i", 0.2558, 0.6036, 0.6566], ["O", "2i", 0.3164, 0.3664, 0.2372], ["O", "2i", 0.3288, 0.3059, 0.836], ["O", "2i", 0.4339, 0.0157, 0.2172], ["O", "2i", 0.4532, 0.2299, 0.5105]], "relaxed_in": "r²SCAN+U (U = 1.7 eV on Mn)", "starting_structure": "a guess, made by putting other elements into another crystal's structure, and relaxing or resizing it with learned potentials"}, "ground_state": {"method": "r²SCAN+U", "program": "dft", "energy_above_hull_meV_per_atom": 0, "magnetic_order": "antiferromagnetic"}, "notes_on_the_results": {"notes": ["The Born charges, as means over directions and each element's atoms, are 2.74 for Ba, 3.56 for Mn, 3.85 for P and −1.81 for O. A line's dipole needn't follow from the mean Born charges, since their principal values run from 3.08 to 4.89 for P and from −3.74 to −0.88 for O."]}, "run_times": {"this_property": ["r²SCAN+U finite-difference Γ-point phonons with their ground state (21 atoms, 64 k-points, spin-polarised): 19 min on 16 vCPUs (AMD EPYC).", "r²SCAN+U single point with Berry-phase polarisation, 64 runs (21 atoms, 100 k-points, spin-polarised): 18 to 75 s each on 16 vCPUs, summing to 31 min.", "HSE06 single point (21 atoms, 18 k-points, spin-polarised): 2.7 min on 16 vCPUs (AMD EPYC).", "HSE06 DFPT permittivity and Born charges with their ground state (21 atoms, 18 k-points, further k-points of its own for the field's response, spin-polarised): 9.9 min on 32 vCPUs (Intel Xeon).", "Together these used 19 vCPU-hours."]}}